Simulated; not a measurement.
{"property": "cleavage", "host": "FeNi", "host_structure": "L1₀", "plane": "(0 0 1)", "series": ["The cleavage of L1₀ FeNi", "The cleavage of L1₀ crystals on (0 0 1)"], "definition": "The work of separation is the energy to part the crystal at a cut, per unit area, and so is the sum of the two new faces' energies. The rigid one moves the two sides apart with no atom relaxed, and the traction is its slope with the opening. The cut is the one with the lowest relaxed work that was found in the plane's own cell, and the lowest work also counts any wider cell that was searched. Griffith's toughness is the stress intensity at which a sharp mode-I crack on this plane releases the lowest work, by anisotropic elasticity in plane strain. It is given as a range over the directions of the crack's front. It leaves out lattice trapping and plastic flow, so a ductile metal's real toughness is far higher. The z axis is the plane's normal, so a slab's upper face is (0 0 1).", "method": "PBEsol in VASP 6.6.1 (a patched build), on 10 atoms that are 17.7 Å thick, in a cell of 2.47 × 2.47 Å, with about 12.5 Å of vacuum once they're apart. The learned potential PET-OMat ranked 1 cut of the plane's own cell, and searched the lowest for other forms, in 58 relaxations from shakes and bursts of heat. It searched 2 doubled cells and the 2×2 one likewise, for reconstructions and stepped cuts, in 466 more. PBEsol then relaxed the starts that are listed, and every value and structure here is DFT's. No atom was added or removed, and a reconstruction of a longer period would be missed. Proposed forms in which a layer peels off were left out, since in a metastable crystal they begin another phase. So were clean faces on which the search's heat or hard shakes had put an atom on another element's site, or sunk one metal below another, which takes diffusion. The slab's middle, with 2 of its atoms, was held as in the crystal. The rest was relaxed on 144 k-points, and the energy is on 361 k-points, with Methfessel–Paxton smearing of 0.2 eV and, where its faces differ, a dipole correction. A relaxation had that only if the slab has a gap and its two vacuum levels differ by over 1 eV. The closed cell has the same points in the plane, and its cut was opened by lengthening its third vector, with fewer points along that as it opens, which can move the curve's tail by up to 3% of the work. All values are from plane waves to 600 eV and the PAW datasets Fe_sv_GW and Ni_sv_GW. Stresses were corrected for the basis's Pulay stress. The runs had collinear spin, from a ferromagnetic start. r²SCAN, RPBE and r²SCAN+rVV10 repeated the key energies, and the traction at PBEsol's peak, as single points on its structures, strained to their own lattices, but for r²SCAN+rVV10, which is on r²SCAN's. The other functionals had the starting moments of PBEsol's magnetic states, and tried no others. Bader's charges are from critic2. Neighbours are listed out to 3.01 Å, or to 1.22 times the nearest one's distance if that is more, and gaps are those on the k-mesh. There is no spin–orbit coupling, zero-point motion or temperature.", "known_errors": "The main method missed its check against published measurements, most of them taken from abstracts or at second hand: Griffith's toughness was off by 64% (1.3 MPa√m) at the median of 12 measured planes of metallic crystals, and too low in 9, as plastic flow adds to the real one, and the order was right in 60% of the pairs whose measurements differ by over 30%. The plane of lowest toughness was one that is seen to cleave most readily in 36 of 47 crystals. In a sample of planes, a finer k-mesh or a thicker slab moved the work by under 1%, but by 3% where a face reconstructs deeply. Single points in a second code, our DFT code, on the same structures gave most works within 2%, and all within about 4%. With dispersion a slab still attracts its images: twice the vacuum raised such functionals' works by up to 0.013 J/m², which is 3% of a layered crystal's. A harder search of the wider cells was then added wherever a wider form competes, except in metallic elements, but such a plane may have a still lower one. The traction is that of the cut of the lowest rigid work, and on the learned potential another cut's peak is over 10% lower in 4% of planes. r²SCAN overstates ferromagnetic metals' moments, so PBEsol is the main method here.", "rigid_work_of_separation_J_per_m2": {"PBEsol": 5.77, "r2SCAN": 5.35, "RPBE": 4.38, "r2SCAN+rVV10": 6.02}, "relaxed_work_of_separation_J_per_m2": {"PBEsol": 5.7, "r2SCAN": 5.3, "RPBE": 4.33, "r2SCAN+rVV10": 5.96}, "agreement_on_the_lowest_work": "The methods span 1.63 J/m², or 31% of their mean size.", "peak_traction_GPa": {"PBEsol": 38.2, "r2SCAN": 35.6, "RPBE": 29.9, "r2SCAN+rVV10": 37.5}, "agreement_on_the_traction": "The methods span 8.3 GPa, or 24% of their mean size.", "opening_at_the_peak_PBEsol_ang": 0.6, "Griffith_toughness_PBEsol_MPa_sqrt_m": [1.29, 1.35], "stiffness_along_the_normal_PBEsol_GPa": 341, "cut": {"bonds_broken_in_the_cell": "4 Fe–Ni of 2.48 Å", "outermost_atoms": "1 Ni on the upper face and 1 Fe on the lower", "gap_between_its_atomic_planes_ang": 1.77, "bonds_broken_per_nm2": 65.6, "rigid_work_per_broken_bond_PBEsol_eV": 0.55}, "perfect_crystal_PBEsol": {"space_group": "P4/mmm (123)", "conventional_cell_to_which_the_indices_refer": {"a_ang": 3.492, "c_ang": 3.534}, "atoms": [{"element": "Fe", "neighbours_ang": "4 Fe at 2.469, 8 Ni at 2.484", "bader_charge_e": 0.24, "moment_muB": 2.52}, {"element": "Ni", "neighbours_ang": "4 Ni at 2.469, 8 Fe at 2.484", "bader_charge_e": -0.24, "moment_muB": 0.68}]}, "rigid_opening_PBEsol": {"columns": ["opening_ang", "energy_J_per_m2", "traction_GPa", "largest_moment_muB"], "rows": ["0 | 0.0 | -0.05 | 2.52", "0.15 | 0.158 | 19.2 | 2.58", "0.3 | 0.54 | 30.6 | 2.63", "0.45 | 1.048 | 36.4 | 2.67", "0.6 | 1.616 | 38.2 | 2.7", "0.8 | 2.369 | 36.3 | 2.74", "1.05 | 3.213 | 30.7 | 2.76", "1.4 | 4.132 | 21.6 | 2.77", "1.9 | 4.956 | 12.0 | 2.76", "2.6 | 5.496 | 4.46 | 2.74", "3.6 | 5.726 | 0.77 | 2.73", "apart | 5.769 | – | 2.72"]}, "starts_on_the_coarser_mesh_PBEsol": [{"start": "the rigid cut", "work_J_per_m2": 5.7, "ended": "as the one given"}, {"start": "a shake of the best", "work_J_per_m2": 5.7}], "relaxed_slab_PBEsol": {"work_function_eV": {"upper_face": 4.72, "lower_face": 4.84}, "moment_muB_per_cell": 16.09, "outermost_atoms_of_the_upper_face": [{"element": "Ni", "depth_ang": 0.0, "moved_outwards_ang": -0.08, "moved_sideways_ang": 0.0, "neighbours_ang": "4 Fe at 2.426, 4 Ni at 2.469", "bader_charge_e": -0.15, "moment_muB": 0.72}, {"element": "Fe", "depth_ang": 1.68, "moved_outwards_ang": 0.0, "moved_sideways_ang": 0.0, "neighbours_ang": "4 Ni at 2.426, 4 Fe at 2.469, 4 Ni at 2.487", "bader_charge_e": 0.27, "moment_muB": 2.54}], "outermost_atoms_of_the_lower_face": [{"element": "Fe", "depth_ang": 0.0, "moved_outwards_ang": -0.01, "moved_sideways_ang": 0.0, "neighbours_ang": "4 Ni at 2.465, 4 Fe at 2.469", "bader_charge_e": 0.12, "moment_muB": 2.71}, {"element": "Ni", "depth_ang": 1.74, "moved_outwards_ang": 0.01, "moved_sideways_ang": 0.0, "neighbours_ang": "4 Fe at 2.465, 4 Ni at 2.469, 4 Fe at 2.492", "bader_charge_e": -0.24, "moment_muB": 0.69}], "structure": {"cell_ang": [[2.469, 0.0, 0.0], [0.0, 2.469, 0.0], [0.0, 0.0, 28.4]], "atoms_ang": ["Fe 0.000 0.000 6.264", "Ni -1.235 -1.235 8.004", "Fe 0.000 0.000 9.782", "Ni -1.235 -1.235 11.550", "Fe 0.000 0.000 13.319", "Ni -1.235 -1.235 15.086", "Fe 0.000 0.000 16.854", "Ni -1.235 -1.235 18.616", "Fe 0.000 0.000 20.387", "Ni -1.235 -1.235 22.071"]}}, "run_times": ["PBEsol relaxation of the crystal, in VASP (2 atoms): 520 s on 16 vCPUs (AMD EPYC).", "a search of cuts and their faces on the learned potential PET-OMat (10 atoms): 66 s on 16 vCPUs (Intel Xeon).", "PBEsol relaxation of a slab, in VASP (10 atoms): 891 s on 16 vCPUs (AMD EPYC).", "PBEsol relaxation of a slab, from a shake, in VASP (10 atoms): 2,662 s on 16 vCPUs (AMD EPYC).", "PBEsol single point of the closed cell, in VASP (10 atoms): 374 s on 16 vCPUs (Intel Xeon).", "PBEsol single point of a slab, in VASP, 2 runs (10 atoms): 673 to 718 s each on 16 vCPUs (AMD EPYC, Intel Xeon).", "PBEsol single point of a partly opened cut, in VASP, 10 runs (10 atoms): 423 to 707 s each on 16 vCPUs (AMD EPYC, Intel Xeon).", "r²SCAN relaxation of the crystal, in VASP (2 atoms): 303 s on 16 vCPUs (Intel Xeon).", "r²SCAN single point of the closed cell, in VASP (10 atoms): 984 s on 16 vCPUs (AMD EPYC).", "r²SCAN single point of a slab, in VASP, 2 runs (10 atoms): 1,020 to 1,804 s each on 16 vCPUs (AMD EPYC, Intel Xeon).", "r²SCAN single point of a partly opened cut, in VASP (10 atoms): 811 s on 16 vCPUs (AMD EPYC).", "RPBE relaxation of the crystal, in VASP (2 atoms): 194 s on 16 vCPUs (AMD EPYC).", "RPBE single point of the closed cell, in VASP (10 atoms): 474 s on 16 vCPUs (AMD EPYC).", "RPBE single point of a slab, in VASP, 2 runs (10 atoms): 736 to 765 s each on 16 vCPUs (AMD EPYC).", "RPBE single point of a partly opened cut, in VASP (10 atoms): 473 s on 16 vCPUs (Intel Xeon).", "r²SCAN+rVV10 single point of the closed cell, in VASP (10 atoms): 841 s on 16 vCPUs (AMD EPYC).", "r²SCAN+rVV10 single point of a slab, in VASP, 2 runs (10 atoms): 1,239 to 1,333 s each on 16 vCPUs (AMD EPYC, Intel Xeon).", "r²SCAN+rVV10 single point of a partly opened cut, in VASP (10 atoms): 969 s on 16 vCPUs (AMD EPYC).", "a search of faces in a wider cell on the learned potential PET-OMat, 3 runs (20 to 40 atoms): 122 to 484 s each on 16 vCPUs (AMD EPYC, Intel Xeon).", "PBEsol phonons and stiffness of the unstrained crystal, in VASP (32 atoms): 11,675 s on 32 vCPUs (AMD EPYC)."]}